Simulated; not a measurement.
{"step": "Zn(C2H5)2F* → Zn(C2H5)F* + C2H5*", "face": "Rh(111)", "about": "Part of a network of reactions for the thermal atomic layer deposition of Rh on itself. The slab was cut from the crystal at rev-vdW-DF2's lattice (a = 3.811 Å), and is 6.6 Å thick, with its lowest 50% of atoms held. In rev-vdW-DF2's tests of this slab with Cl, CO and an adatom, a finer k-mesh than the energies' moved an energy of adsorption by up to 0.01 eV (0.6%), a wider cell (where the site was the same) by 0.04 eV (2.1%), and more held layers by 0.06 eV (3.0%), where the percentages are of those energies' mean size. The clean slab has no moment in rev-vdW-DF2, but r²SCAN+rVV10 has a magnetic state that is 3 meV an atom lower, which isn't used.", "method": "Plane-wave PAW DFT in our DFT code. rev-vdW-DF2 made the structures and vibrations, from starts that learned potentials proposed, and r²SCAN+rVV10, optB88-vdW and RPBE are single points on those structures. optB88-vdW is close kin to rev-vdW-DF2, so their agreement shows little, and RPBE has no dispersion, so it binds large fragments too weakly. A star marks what is adsorbed. Each fragment is alone in its cell on a clean face, where a film that grows is crowded and rough. Energies are electronic, with no zero-point energy unless they say so. The slab is Rh64, with its lowest 32 atoms held, in a cell of 1.01 nm² by 25 Å, with a dipole correction. Its k-mesh is 2×2 shifted for structures and 3×3 shifted for energies, which are extrapolated from a Gaussian smearing of 0.2 eV. Each energy had a search for lower electronic states. rev-vdW-DF2's also tested for a magnet, and the other methods have spin only where it found one. Wavenumbers are with the slab held still, so by the reduced mass the stretch of a bond to one of its atoms is too low, by up to about half where that atom is much the lighter. Reactants and products are each at their lowest found, and apart, from runs that aren't among those timed here. Atoms count as bonded within 1.22 times the sum of their covalent radii plus 0.1 Å, and hollows of different stacking aren't told apart.", "search": "The learned potential PET-MAD began 18 scans and 40 guesses with the bonds half made, and refined the lowest, which it also tried at 24 other places. Another learned potential climbed from 32 copies of the lowest tops. DFT tried 2 of the lowest paths, and a lower one may exist. Moves between sites and conformers are taken to be faster than the step. One calculator jumped between all these structures, which is the likely cause of any warning on its trajectory's energy.", "known_errors": ["Against 15 barriers of small molecules on Ru, Rh, Ir and NiAl, derived from measurements (three are those of functionals that match molecular beams, one of them RPBE), the mean absolute error was 0.41 eV (46% of the mean size) in rev-vdW-DF2, 0.50 (55%) in r²SCAN+rVV10, 0.35 (39%) in optB88-vdW and 0.16 (18%) in RPBE. On average rev-vdW-DF2 put the 7 from the gas 0.56 eV (77%) too low, the 5 splittings on the surface 0.29 eV (31%) too low and the 3 recombinations 0.28 eV (22%) too high. In rev-vdW-DF2, 29 differences between them of over 0.2 eV (0.87 on average) were 58% off, and 86% had the right sign. So rev-vdW-DF2 missed our pass mark (0.2 eV and 25%, with differences under 50% off and 85% right in sign). RPBE met it. Trends between faces are barely tested. No measured case had a halogen, a precursor or a large ligand, or was on Mo or a silicide.", "In all 26 whole reactions that were checked against tabulated enthalpies (of metal halides, carbonyls and RuO₄), all four methods put the way from the gaseous precursor to the film too far uphill, by a mean 1.6 to 1.9 eV a molecule (47% to 57% of the mean size). Their spread doesn't show this error, and how it's shared among the steps is unknown.", "A random 162 steps were searched again on PET-MAD alone, about three times as hard and from another seed. In rev-vdW-DF2 its top was over 0.1 eV lower (about 14% of a typical barrier) in 24, and that much higher in 11. Only 10 of the lower ones were converged saddles that lead to the products, and those were at most 0.5 eV lower.", "As a test of the program alone, VASP made r²SCAN+rVV10 single points on the same structures for 1099 steps of smaller fragments without spin. Its barriers differed from our DFT code's by a mean 0.004 eV (0.6% of their mean size), and by at most 0.03."], "outcome": "On the lowest proposed path DFT found no saddle, and its start relaxed straight to the products. The top is no stationary point: DFT relaxed it with its reacting coordinates held where PET-MAD's path was highest, and with springs on any other bond within the adsorbate that was about to part.", "rates": {"about": "By transition-state theory, at kT/h over the highest in free energy of the top and the two sides, with no tunnelling, diffusion or count of equivalent paths. Where two fragments meet, a constant is per site, and is to be multiplied by both coverages. The adsorbate's atoms vibrate harmonically on a rigid slab, with imaginary modes and those under 50 cm⁻¹ raised to that, which understates the entropy of what is loosely bound.", "°C": [200, 300, 400], "backward": {"rev-vdW-DF2_zero_point_change_to_the_top_eV": -0.04, "rev-vdW-DF2_prefactor_over_the_top_at_300_°C_per_s": "1.3e+11", "log10_rate_constant_per_s": {"rev-vdW-DF2": [6.1, 7.0, 7.6], "r²SCAN+rVV10": [8.5, 8.9, 9.3], "optB88-vdW": [5.2, 6.2, 6.9], "RPBE": [2.1, 3.7, 4.8], "range": [6.4, 5.2, 4.5], "range_without_RPBE": [3.3, 2.7, 2.4]}}}, "in_rev-vdW-DF2": {"apart": {"Zn(C2H5)F*": "Zn to 3 Rh; F to 1 Rh", "C2H5*": "C to 1 Rh"}, "along_the_path": {"top": {"eV_against_the_top_on_the_structures_mesh": 0.0, "parting_Zn1–C9_Å": 2.29, "bonded": "Zn to 3 Rh; C to 1 Rh (×2); F to 1 Rh"}, "after": {"eV_against_the_top_on_the_structures_mesh": -0.94, "parting_Zn1–C9_Å": 2.92, "bonded": "Zn to 3 Rh; C to 2 Rh (×2); H to 1 Rh (×2)"}}, "at_the_top": {"bonds_to_the_slab_Å": {"Zn1–Rh(s)": [2.45, 2.51, 2.64], "C2–Rh(s)": [2.43], "C9–Rh(s)": [2.21], "F16–Rh(s)": [2.28]}, "own_bonds_Å": {"Zn1–C2": 2.12, "C2–C5": 1.52, "Zn1–C9": 2.29, "C9–C12": 1.52, "Zn1–F16": 1.92}, "bader_charge_e": -0.21, "bader_charges_e": {"Zn1": 0.9, "C2": -0.29, "C5": 0.03, "C9": -0.21, "C12": 0.02, "F16": -0.69}, "work_function_eV": {"clean": 5.43, "with_it": 4.54}, "d_band_centre_of_the_bonded_atoms_when_clean_eV": -1.77, "largest_move_of_a_slab_atom_Å": 0.22, "wavenumbers_cm-1": "65i 64 77 83 90 93 114 129 137 160 180 211 219 240 263 359 378 431 459 557 852 863 925 942 993 994 1112 1145 1178 1190 1345 1352 1357 1377 1396 1411 1420 1425 2661 2752 2816 2822 2869 2870 2908 2933 2981 2992", "structure_Å": "Zn1 0.00 0.00 2.04; C2 -0.22 2.06 2.50; H3 -0.91 2.82 2.08; H4 -0.89 1.57 3.25; C5 0.99 2.69 3.16; H6 1.62 3.23 2.43; H7 0.67 3.43 3.92; H8 1.64 1.96 3.66; C9 1.83 -1.36 2.32; H10 1.06 -1.24 3.15; H11 1.88 -2.46 2.27; C12 3.14 -0.76 2.83; H13 4.00 -1.09 2.21; H14 3.37 -1.12 3.85; H15 3.14 0.34 2.83; F16 -1.55 -1.10 2.30; Rh(s) -1.43 -0.93 0.03; Rh(s) 1.41 -0.94 0.19; Rh(s) -0.03 1.54 0.13"}}, "notes": ["Zn(C2H5)2F* has no energy, as it relaxed to ZnF* + 2 C2H5*.", "Past the top further bonds part, to give ZnF* + 2 C2H5*, so the path doesn't end at the equation's products, and any backward rate follows only from detailed balance."], "run_times": ["a search for a fragment's poses with the learned potential PET-MAD (80 atoms): 1,507 s on 16 vCPUs (Intel Xeon).", "a search for a step's saddles with the learned potential PET-MAD (80 atoms): 731 s on 16 vCPUs (AMD EPYC).", "rev-vdW-DF2 search for a saddle and its ends in our DFT code, with the learned potential PET-MAD choosing the steps, 2 runs (80 atoms): 1,435 to 2,873 s each on 16 vCPUs (AMD EPYC, Intel Xeon).", "rev-vdW-DF2 relaxation of a slab in our DFT code (64 atoms): 27 s on 16 vCPUs (AMD EPYC).", "rev-vdW-DF2 single point on a slab in our DFT code, with a search for lower electronic states, 3 runs (64 to 80 atoms): 18 to 316 s each on 16 vCPUs (AMD EPYC).", "r²SCAN+rVV10 single point on a slab in our DFT code, with a search for lower electronic states, 2 runs (64 to 80 atoms): 101 to 195 s each on 16 vCPUs (AMD EPYC).", "optB88-vdW single point on a slab in our DFT code, with a search for lower electronic states, 2 runs (64 to 80 atoms): 40 to 124 s each on 16 vCPUs (AMD EPYC, Intel Xeon).", "RPBE single point on a slab in our DFT code, with a search for lower electronic states, 2 runs (64 to 80 atoms): 29 to 138 s each on 16 vCPUs (AMD EPYC, Intel Xeon).", "searches for saddles and their ends with a learned potential, and not DFT (80 atoms): 8 s on one shared H100.", "rev-vdW-DF2 force constants of an adsorbate by finite differences in our DFT code, 3 runs (80 atoms): 504 to 705 s each on 16 vCPUs (AMD EPYC)."]}